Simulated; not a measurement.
{"formula": "K7Cu3O8", "space_group": "P-1", "property": "spin–orbit splittings at the band edges", "method": {"name": "r²SCAN with spin–orbit coupling", "program": "dft", "known_error": "In our tests on 11 semiconductors with no atom heavier than tellurium, r²SCAN's split-off energies were typically 5% under the measured ones (in Carrier and Wei, arXiv:cond-mat/0403409), while its gaps are usually too narrow, and its spin splittings have had only one test against measurement (Sakano et al., arXiv:1205.3005)."}, "notes": ["The bands, and so the gap, were made self-consistent with spin–orbit coupling, with no atom moved.", "The crystal has an inversion, which with time reversal keeps every level twofold, so no band's spins are split.", "Coordinates of k are in the reciprocal axes of the conventional cell.", "The remaining notes are on the crystal's structure and ground state.", "In our tests on oxides and fluorides of Cu or Ag that is beyond divalent, the gap in r²SCAN was typically 45 to 65% narrower than HSE06's, which may itself be too wide."], "values": {"r²SCAN_gap_without_the_coupling_eV": 1.36, "r²SCAN_gap_with_the_coupling_eV": 1.36, "valence_top_at": "near k = (0.49, −0.01, 0.01)", "conduction_bottom_at": "Γ", "valence_spin_splitting_meV": 0, "valence_spin_splitting_coefficient_α_eV_Å": 0, "conduction_spin_splitting_meV": 0, "conduction_spin_splitting_coefficient_α_eV_Å": 0}, "structure": {"cell": {"a": 6.026, "b": 6.721, "c": 8.496, "alpha": 70.73, "beta": 75.71, "gamma": 86.37}, "sites": [["K", "1a", 0, 0, 0], ["K", "2i", 0.2651, 0.4033, 0.1103], ["K", "2i", 0.2573, 0.3644, 0.54], ["K", "2i", 0.3893, 0.8459, 0.2159], ["Cu", "1b", 0, 0, 0.5], ["Cu", "2i", 0.2511, 0.7566, 0.7298], ["O", "2i", 0.0524, 0.9891, 0.704], ["O", "2i", 0.1311, 0.7394, 0.5482], ["O", "2i", 0.3534, 0.8071, 0.8975], ["O", "2i", 0.4033, 0.5119, 0.752]], "relaxed_in": "r²SCAN", "starting_structure": "a calculated one from the Open Quantum Materials Database"}, "ground_state": {"method": "r²SCAN", "program": "dft", "energy_above_hull_meV_per_atom": 3, "magnetic_order": "none"}, "notes_on_the_results": {"notes": ["Without the coupling, neither edge is a threefold level that lies clear of the other bands, so no split-off energy is given."]}, "run_times": {"this_property": ["r²SCAN+SOC single point with band energies (18 atoms, 36 k-points, with a search for the band edges over many further k-points): 32 s on 16 vCPUs (Intel Xeon)."]}}